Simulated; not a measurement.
{"formula": "LaNbO4", "space_group": "I4_1/a", "property": "effective masses", "method": {"name": "r²SCAN without spin–orbit coupling or phonons, as the bare bands' conductivity masses, averaged over each edge's carriers at 300 K", "program": "The DFT code and BoltzTraP2 26.3.1"}, "notes": ["A carrier's mass is the harmonic mean over directions.", "The distance to the next band is the least at one k-point, among the states within 0.1 eV of the edge.", "Coordinates of k are in the reciprocal axes of the conventional cell.", "The remaining notes are on the crystal's structure and ground state.", "In a wide-gap oxide of Ti, V, Nb, Ta, Mo or W, the gap in r²SCAN is typically 0 to 15% below the measured edge of absorption, by our tests."], "caution": "Some of these results are doubtful; see the notes after them.", "structure": {"origin_choice": 2, "cell": {"a": 5.406, "c": 11.625}, "sites": [["La", "4a", 0, 0.25, 0.125], ["Nb", "4b", 0, 0.25, 0.625], ["O", "16f", 0.1609, 0.0067, 0.7109]], "relaxed_in": "r²SCAN", "starting_structure": "a calculated one from the Materials Project"}, "values": {"electron_mass_mₑ": 3.6, "electron_masses_by_direction_mₑ": {"in the ab plane": 2.5, "along c": 20}, "electron_density_of_states_mass_mₑ": 10, "effective_density_of_conduction_states_at_300_K_per_cm3": 8.1e+20, "conduction_bottom_at": "near k = (0.4, 0.52, 0)", "distance_to_the_next_conduction_band_eV": 0.0, "hole_mass_mₑ": 3.3, "hole_masses_by_direction_mₑ": {"in the ab plane": 2.6, "along c": 7.4}, "hole_density_of_states_mass_mₑ": 11, "effective_density_of_valence_states_at_300_K_per_cm3": 9.6e+20, "valence_top_at": "near k = (0.02, 0.34, 1)", "distance_to_the_next_valence_band_eV": 0.0}, "ground_state": {"method": "r²SCAN", "program": "dft", "energy_above_hull_meV_per_atom": 0, "magnetic_order": "none"}, "notes_on_the_results": {"notes": ["The conduction band comes within 0.02 eV of its bottom at a point near k = (0.42, 0.51, 0.34) too."], "on_the_method": {"known_error": "We have no test on bands as narrow as its electrons' and holes', whose masses depend strongly on the functional, and whose real carriers often hop as small polarons."}}, "run_times": {"this_property": ["r²SCAN single point with band energies, 3 runs (12 atoms, 75 k-points): from 2 s (bands at 2 k-points) to 7 s (bands at 43 k-points) on 4 vCPUs (AMD EPYC), summing to 14 s.", "r²SCAN single point with band energies, 4 runs (12 atoms, 75 k-points): from 7 s (bands at 298 k-points) to 12 s (bands at 320 k-points) on 16 vCPUs, summing to 38 s.", "BoltzTraP2, band interpolation and Boltzmann transport (12 atoms, 8 bands, 627 irreducible k-points): 37 s on 4 vCPUs (Intel Xeon).", "Together these used 14 vCPU-minutes."]}}